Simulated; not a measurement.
{"fragment": "CH3C(CH3)OH", "formula": "C3H7O", "face": "Rh(111)", "about": "Part of a network of reactions for the thermal atomic layer deposition of Rh on itself. The slab was cut from the crystal at rev-vdW-DF2's lattice (a = 3.811 Å), and is 6.6 Å thick, with its lowest 50% of atoms held. In rev-vdW-DF2's tests of this slab with Cl, CO and an adatom, a finer k-mesh than the energies' moved an energy of adsorption by up to 0.01 eV (0.6%), a wider cell (where the site was the same) by 0.04 eV (2.1%), and more held layers by 0.06 eV (3.0%), where the percentages are of those energies' mean size. The clean slab has no moment in rev-vdW-DF2, but r²SCAN+rVV10 has a magnetic state that is 3 meV an atom lower, which isn't used.", "method": "Plane-wave PAW DFT. rev-vdW-DF2 made the structures and vibrations, from starts that learned potentials proposed, and r²SCAN+rVV10, optB88-vdW and RPBE are single points on those structures. optB88-vdW is close kin to rev-vdW-DF2, so their agreement shows little, and RPBE has no dispersion, so it binds large fragments too weakly. A star marks what is adsorbed. Each fragment is alone in its cell on a clean face, where a film that grows is crowded and rough. Energies are electronic, with no zero-point energy unless they say so. The slab is Rh64, with its lowest 32 atoms held, in a cell of 1.01 nm² by 25 Å, with a dipole correction. Its k-mesh is 2×2 shifted for structures and 3×3 shifted for energies, which are extrapolated from a Gaussian smearing of 0.2 eV. Each energy had a search for lower electronic states. rev-vdW-DF2's also tested for a magnet, and the other methods have spin only where it found one. Free molecules and solids were relaxed in rev-vdW-DF2 too, in cells and meshes of their own, and each method has one cutoff for them and the slab. Atoms count as bonded within 1.22 times the sum of their covalent radii plus 0.1 Å, and hollows of different stacking aren't told apart. Wavenumbers are with the slab held still, so by the reduced mass the stretch of a bond to one of its atoms is too low, by up to about half where that atom is much the lighter.", "search": "The learned potential PET-MAD relaxed 56 starts, which were made by docking it at random sites. It then tried 32 changes to the lowest. Another learned potential relaxed 96 more starts. DFT relaxed 2 of the proposed structures.", "known_errors": ["Against 9 binding energies of H, O and small molecules on Ru, Rh and Ir, derived from measurements, the mean absolute error was 0.33 eV (29% of the mean size) in rev-vdW-DF2, 0.49 (43%) in r²SCAN+rVV10, 0.33 (29%) in optB88-vdW and 0.29 (25%) in RPBE. In rev-vdW-DF2, all of them were too strong. RPBE's error is mostly that of NH₃ and two alkanes, which it binds too weakly or not at all. In rev-vdW-DF2, 7 differences between them of over 0.2 eV (0.61 on average) were 25% off, and 100% had the right sign. So rev-vdW-DF2 missed our pass mark (0.2 eV and 25%, with differences under 50% off and 85% right in sign). Trends between faces are barely tested. No measured case had a halogen, a precursor or a large ligand, or was on Mo or a compound.", "A random 75 early fragments were searched again, about three times as hard and from another seed. In rev-vdW-DF2 that found a state over 0.1 eV lower (3% of a mean formation energy) in 6 of them, by at most 0.8 eV. The larger ones among them had had about 50 to 65 starts on PET-MAD, where later ones have 112."], "formation_energy_eV": {"reaction": "3 CH4(g) + H2O(g) → CH3C(CH3)OH* + 3.5 H2(g)", "rev-vdW-DF2": 1.72, "r²SCAN+rVV10": 1.75, "optB88-vdW": 1.66, "RPBE": 3.34, "range": "1.68 eV, 79% of their mean size (0.09 eV without RPBE)", "signs": "agree"}, "in_rev-vdW-DF2": {"bonded": "C to 1 Rh; O to 1 Rh", "bonds_to_the_slab_Å": {"C5–Rh(s)": [2.1], "O10–Rh(s)": [2.23]}, "own_bonds_Å": {"C1–C5": 1.52, "C5–C6": 1.52, "C5–O10": 1.48}, "bader_charge_e": -0.04, "bader_charges_e": {"C1": 0.02, "C5": 0.29, "C6": 0.01, "O10": -0.99}, "work_function_eV": {"clean": 5.43, "with_it": 4.67}, "d_band_centre_of_the_bonded_atoms_when_clean_eV": -1.77, "largest_move_of_a_slab_atom_Å": 0.18, "wavenumbers_cm-1": "63 94 99 215 226 255 274 312 380 417 530 560 710 878 905 954 1044 1061 1114 1259 1337 1349 1374 1404 1419 1421 2804 2883 2910 2950 3003 3011 3469", "poses_and_their_eV_above_it_on_the_structures_mesh": [["C to 1 Rh; O to 1 Rh", 0.0], ["H to 1 Rh", 0.76]], "structure_Å": "C1 0.00 0.00 2.79; H2 0.61 0.76 2.27; H3 -1.05 0.32 2.76; H4 0.35 -0.01 3.85; C5 0.16 -1.38 2.19; C6 -0.54 -2.45 3.01; H7 -0.18 -2.41 4.06; H8 -0.36 -3.46 2.60; H9 -1.62 -2.28 3.01; O10 1.62 -1.63 2.20; H11 1.76 -2.60 2.28; Rh(s) -0.43 -1.45 0.17; Rh(s) 2.24 -1.45 0.06"}, "run_times": ["a search for a fragment's poses with the learned potential PET-MAD (75 atoms): 184 s on 16 vCPUs (AMD EPYC).", "relaxations with a learned potential, and not DFT (75 atoms): 18 s on one shared H100.", "rev-vdW-DF2 relaxation of a slab, 3 runs (64 to 75 atoms): 27 to 310 s each on 16 vCPUs (AMD EPYC).", "rev-vdW-DF2 single point on a slab, with a search for lower electronic states, 3 runs (64 to 75 atoms): 18 to 330 s each on 16 vCPUs (AMD EPYC).", "r²SCAN+rVV10 single point on a slab, with a search for lower electronic states, 2 runs (64 to 75 atoms): 101 to 168 s each on 16 vCPUs (AMD EPYC).", "optB88-vdW single point on a slab, with a search for lower electronic states, 2 runs (64 to 75 atoms): 40 to 74 s each on 16 vCPUs (AMD EPYC).", "RPBE single point on a slab, with a search for lower electronic states, 2 runs (64 to 75 atoms): 29 to 62 s each on 16 vCPUs (AMD EPYC).", "rev-vdW-DF2 force constants of an adsorbate by finite differences in the DFT code, 2 runs (75 atoms): 606 to 654 s each on 16 vCPUs (AMD EPYC)."]}